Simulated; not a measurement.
{"formula": "La3Rh2", "space_group": "R-3c", "property": "plasma frequency and Fermi velocity", "method": {"name": "r²SCAN", "program": "The DFT code and BoltzTraP2 26.3.1", "known_error": "In our tests on 28 metals, its plasma frequencies missed the measured ones by 13% in the median and were mostly too high, most of all in the magnets Fe and FeSn, at 1.7 and 2.6 times the measured."}, "notes": ["BoltzTraP2 interpolated the bands from 1652 irreducible k-points. The sums over the Fermi surface are at 300 K, without spin–orbit coupling. The plasma frequency is Drude's, unscreened. All electrons are taken to have one mean free path λ, which isn't calculated. Correlations that make electrons heavier are left out."], "structure": {"cell": {"a": 7.172, "c": 19.826}, "sites": [["La", "18e", 0.3356, 0, 0.25], ["Rh", "12c", 0, 0, 0.1702]], "relaxed_in": "r²SCAN", "starting_structure": "a calculated one from the Alexandria database"}, "values": {"plasma_frequency_eV": 2.45, "rms_fermi_velocity_1e5_m_per_s": 3.6, "resistivity_times_mean_free_path_1e-16_ohm_m2": 32.0, "lowest_plasma_frequency_eV": 2.29, "highest_plasma_frequency_eV": 2.75, "resistivity_times_mean_free_path_along_best_axis_1e-16_ohm_m2": 25.9, "resistivity_times_mean_free_path_along_worst_axis_1e-16_ohm_m2": 36.1}, "ground_state": {"method": "r²SCAN", "program": "dft", "energy_above_hull_meV_per_atom": 22, "magnetic_order": "none"}, "notes_on_the_results": {"notes": ["The plasma frequency is 2.29 eV in the ab plane and 2.75 along c, with a root mean square of 2.45. On their own k-mesh, these sums have 0.52 states per eV and atom at the Fermi level.", "The resistivity times λ is 36.1 × 10⁻¹⁶ Ω m² in the ab plane and 25.9 along c, with a harmonic mean of 32.0."]}, "run_times": {"this_property": ["r²SCAN single point with band energies (10 atoms, 196 k-points, bands at 40 k-points): 29 s on 4 vCPUs (AMD EPYC).", "r²SCAN single point with band energies, 9 runs (10 atoms, 196 k-points): from 11 s (bands at 85 k-points) to 52 s (bands at 320 k-points) on 16 vCPUs, summing to 5.4 min.", "BoltzTraP2, band interpolation and Boltzmann transport, 5 runs (10 atoms, 6 bands): from 3 s (40 irreducible k-points) to 15 s (1,652 irreducible k-points) on 4 vCPUs (AMD EPYC), summing to 28 s.", "Together these used 90 vCPU-minutes."]}}